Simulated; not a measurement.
{"formula": "Zr5TaN6", "space_group": "C2/m", "property": "surface energy and work function", "of": {"face": "(1 3 1)", "termination": "Zr5TaN6, with Zr5TaN6 at 2.28 Å beneath it as cut"}, "method": {"name": "r²SCAN on a slab", "program": "dft", "known_error": "In our r²SCAN tests, work functions were 0.2 eV too low on average and up to 0.7 (37 faces of 16 crystals), and five elements' mean surface energies within 21% of measurement; compounds' are untested."}, "notes": ["The surface stress is rough: in our test on one face of a metal, it went from 0.8 to 1.9 N/m with the mesh and the thickness.", "The cut breaks 25.8 Zr–Zr (3.20 to 3.22 Å), 16.1 Zr–N (2.27 to 2.31 Å), 12.9 Zr–Ta (3.21 to 3.23 Å) and 3.2 Ta–N (2.23 Å) bonds per nm², for the two new faces together.", "The slab is bare and stoichiometric. A learned potential (PET-OMat) chose its cut and starting positions, from which r²SCAN relaxed it. A reconstruction may have been missed, and no other thickness was tried.", "The values leave out spin–orbit coupling."], "structure": {"cell": {"a": 5.569, "b": 9.656, "c": 5.575, "beta": 109.5}, "sites": [["Zr", "2a", 0, 0, 0], ["Zr", "4g", 0, 0.3333, 0], ["Zr", "4h", 0, 0.1659, 0.5], ["Ta", "2d", 0, 0.5, 0.5], ["N", "4i", 0.2548, 0, 0.7477], ["N", "8j", 0.2453, 0.3358, 0.7444]], "relaxed_in": "r²SCAN", "starting_structure": "a calculated one from the Alexandria database", "slab": {"atoms": 60, "thickness_A": 11.4, "surface_cell": {"a": 7.2, "b": 9.1, "gamma": 108.5}}}, "values": {"surface_energy_J_per_m2": 1.5, "work_function_eV": 2.3, "tensile_surface_stress_averaged_over_directions_N_per_m": 4.4, "outer_atoms_move_out_from_slab_middle_A": {"N": 0.09, "Zr": -0.11, "Ta": -0.23}}, "ground_state": {"method": "r²SCAN", "program": "dft", "energy_above_hull_meV_per_atom": 72, "magnetic_order": "none"}, "run_times": {"this_property": ["The learned potential PET-OMat, first guess at the structure, which DFT may not use (12 atoms): 10 s on 4 vCPUs (Intel Xeon).", "The learned potential PET-OMat, screening and relaxations of candidate slabs, 3 runs (at most 112 atoms): from 22 s (1 face) to 4.1 min (17 faces) on 16 vCPUs, summing to 5.4 min.", "r²SCAN relaxation in a fixed cell, 4 runs (cell with vacuum): from 40 s (24 atoms, 49 k-points, 6 steps) to 1.8 min (48 atoms, 28 k-points, 8 steps) on 16 vCPUs, summing to 5.0 min.", "r²SCAN single point, 3 runs: from 1.8 min (12 atoms, 1,392 k-points) to 3.3 min (60 atoms, 54 k-points, cell with vacuum) on 4 vCPUs, summing to 7.2 min.", "r²SCAN single point, 5 runs: from 23 s (12 atoms, 1,300 k-points) to 2.0 min (60 atoms, 48 k-points, cell with vacuum) on 16 vCPUs (Intel Xeon), summing to 5.2 min.", "Together these used 4.7 vCPU-hours.", "These runs were for 4 cuts of its faces together."]}}